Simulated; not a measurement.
{"formula": "Sr7SiN6", "space_group": "Pbcn", "property": "relaxed structure and formation energy", "method": {"name": "r²SCAN", "program": "dft", "known_error": "On compounds other than oxides and halides in our tests, it missed measured formation enthalpies by 0.06 eV per atom and volumes by 1.6% on average. Its competing phases and elements may have used any of our builds. Put on one zero, their energies agreed within 0.13 meV per atom in nine of ten, but about one magnetic run in fifty ended in another state."}, "notes": ["A learned potential took the relaxation's first steps, and DFT finished it. No distortion of lower symmetry was looked for, except any that an order of spins or orbitals brings, so the crystal may be unstable against one.", "The hull is built from a list of measured and predicted phases of these elements, in the same method. Most of those were relaxed by a learned potential and then loosely by DFT, which in a few left the potential's cell as it was.", "A label such as Sr1 counts that element's sites, in the structure's order.", "The formation energy is relative to fcc Sr (ferromagnetic in r²SCAN, unlike the real metal; the moments lower that metal by about 8 meV per Sr atom), diamond Si and N₂ molecules.", "Our list of phases has no other structure of this formula, so none was compared.", "The relaxed crystal is itself among the listed phases, one from the Materials Project.", "The gap in r²SCAN is typically 20 to 30% too narrow, by our tests."], "values": {"formation_energy_eV_per_atom": -0.924, "energy_above_hull_meV_per_atom": 0, "cohesive_energy_eV_per_atom": 4.21, "band_gap_eV": 1.66, "gap_is_direct": false, "least_direct_gap_eV": 1.69, "density_g_per_cm3": 4.7, "volume_Å3_per_atom": 18.31, "magnetic_order": "none", "dimensions_of_bonding": 3, "is_polar": false, "nearest_neighbours_Å": {"Si–N": 1.79, "Sr–N": 2.51}, "neighbours": {"Sr1": "4 N (2 at 2.60 and 2 at 2.74 Å) [SrN₄, with angles of 65, 69, 134 and 135°]", "Sr2": "5 N at 2.56 to 3.01 Å [1 more N at 3.57 Å]", "Sr3": "5 N at 2.53 to 2.87 Å", "Sr4": "5 N (4 at 2.51 to 2.64 and 1 at 3.23 Å) and 1 Si at 3.12 Å", "Si": "4 N (2 at 1.79 and 2 at 1.81 Å) [SiN₄ tetrahedron]", "N1": "1 Si at 1.79 Å and 6 Sr at 2.58 to 3.23 Å", "N2": "1 Si at 1.81 Å and 5 Sr at 2.53 to 2.77 Å", "N3": "6 Sr at 2.51 to 2.65 Å"}, "shortest_distances_of_other_pairs_Å": {"Sr–Sr": 3.32}, "lowest_mixture_of_other_formulas": [{"formula": "Sr5Si2N6", "space_group": "C2/c", "share_of_atoms": 0.464, "formation_energy_eV_per_atom": -1.197, "structure_is_from": "the Materials Project"}, {"formula": "Sr2N", "space_group": "R-3m", "share_of_atoms": 0.321, "formation_energy_eV_per_atom": -0.683, "structure_is_from": "the Materials Project"}, {"formula": "SrN", "space_group": "C2/m", "share_of_atoms": 0.214, "formation_energy_eV_per_atom": -0.679, "structure_is_from": "the Materials Project"}], "energy_above_that_mixture_meV_per_atom": -4}, "structure": {"cell": {"a": 11.482, "b": 6.543, "c": 13.651}, "sites": [["Sr", "4c", 0, 0.0604, 0.25], ["Sr", "8d", 0.0391, 0.2402, 0.5208], ["Sr", "8d", 0.2055, 0.3871, 0.1271], ["Sr", "8d", 0.2235, 0.3554, 0.875], ["Si", "4c", 0, 0.5723, 0.25], ["N", "8d", 0.0424, 0.4139, 0.351], ["N", "8d", 0.1196, 0.2676, 0.7114], ["N", "8d", 0.1661, 0.0936, 0.0002]], "relaxed_in": "r²SCAN", "before_relaxation": {"source": "a calculated one from the Materials Project", "space_group": "Pbcn", "cell": {"a": 11.612, "b": 6.601, "c": 13.745}, "sites": [["Sr", "4c", 0, 0.0583, 0.25], ["Sr", "8d", 0.0388, 0.2395, 0.5194], ["Sr", "8d", 0.2067, 0.3867, 0.1274], ["Sr", "8d", 0.221, 0.3576, 0.8753], ["Si", "4c", 0, 0.5711, 0.25], ["N", "8d", 0.0414, 0.4134, 0.3514], ["N", "8d", 0.1193, 0.269, 0.711], ["N", "8d", 0.166, 0.0936, 0.0001]]}}, "notes_on_the_results": {"notes": ["Through its 4 to 5 N, each Sr shares edges with 0 to 7 Sr and 1 to 2 Si, and corners with 10 to 18 Sr (Sr–N–Sr 75 to 168°) and 0 to 1 Si. Through its 4 N, Si shares edges with 8 Sr, and corners with 6 Sr.", "No moments survive from a start with parallel spins.", "The band gap is indirect, from the zone-boundary point k = (0, 0.5, 0) to Γ. The least direct gap lies at Γ. Here k is in the reciprocal axes of the conventional cell."]}, "run_times": {"relaxation_and_ground_state": ["The learned potential PET-MAD, first guess at the structure, which DFT may not use (56 atoms): 19 s on 4 vCPUs (AMD EPYC).", "r²SCAN single point, 2 runs (56 atoms): 28 s (8 k-points, spin-polarised) and 41 s (54 k-points) on 16 vCPUs (Intel Xeon).", "r²SCAN relaxation (56 atoms, 8 k-points, 5 steps): 27 s on 16 vCPUs (Intel Xeon).", "r²SCAN single point with band energies, 2 runs (56 atoms, 8 k-points): 17 s (bands at 25 k-points) and 51 s (bands at 40 k-points) on 16 vCPUs.", "Together these used 45 vCPU-minutes."]}}